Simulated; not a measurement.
{"material": "amorphous SiO₂/largely crystalline HfO₂ with an oxide layer of 50% Be and 50% Y", "family": "dipole layers between amorphous silica and largely crystalline hafnia", "design": {"dopant": "Be", "codopant": "Y", "share": 50}, "added_cations_1e14_per_cm2": {"Be": 3.63, "Y": 3.63}, "method": "Learned potentials made this structure. NEP89 quenched the two films, and PET-MAD relaxed them, and then, with every mass set to 25 u, melted the middle of the stack at 5000 K, held it at 3200 K for 4.5 ps, cooled it to 1400 K in 9 ps and then to 100 K, and relaxed it. r²SCAN at 500 eV (PAW, Γ point, dipole correction) then relaxed it for up to 12 steps, towards 0.12 eV/Å. Atoms tagged 0 stayed where the potentials put them, and those tagged 2 moved as one body. The undoped stacks' and crystalline oxides' values were calculated beforehand in the DFT code, with the same PAW files. A threshold shift is the vacuum step of a blank, which is the same stack with a layer of HfO₂, less this stack's.", "check_against_measurements": "This method missed its check: for six elements, differences between mean shifts were 0.32 V off, where 0.25 was allowed and predicting no change gives 0.44. That supports a large change's direction, and not its size. The other quantities are unchecked. No measured shift was compared for Be. Measured with Y alone, in other stacks: −0.14 V for 0.1 nm of its oxide, and −0.22 V for 0.7 nm (Zheng et al., IEEE Transactions on Electron Devices, 2022).", "limits": "There is no silicon channel, gate metal or fixed charge, and the layer was put at the interface by hand. The potentials have no explicit long-range electrostatics. PET-MAD's energies favour large dipoles more than r²SCAN's do, so it probably exaggerates differences between layers. The slab's free faces can set its gap. The melt's height is fixed by an assumed volume for each oxide, which the added thickness mostly repeats.", "note": "This is one small glass. Its step scatters from glass to glass by 0.6 to 1.2 V, depending on the layer, so only the mean of many is a prediction. A state's shares are as the DFT code divides it among the atoms, and another division would give other shares.", "zero_of_the_shifts": "The blank only adds HfO₂ to HfO₂, which should shift nothing, yet its vacuum step lies 0.26 ± 0.05 V from that of the stack with no layer, for an unknown cause. So the zero of these shifts is unsure by about that much, and those from the blank were mostly more negative than the measured ones. This layer's mean shift is negative from the blank and positive from the stack with no layer, so the calculation doesn't show which way it moves a threshold.", "threshold_shift_of_all_cells_V": {"mean": -0.148, "standard_error": 0.07, "cells": 128, "mean_from_the_stack_with_no_layer": 0.117}, "r2SCAN": {"vacuum_step_hafnia_less_silica_eV": -1.191, "slab_gap_eV": 4.369, "highest_filled_state_shares": {"O": 0.95, "Si": 0.0, "Hf": 0.04, "Be": 0.0, "Y": 0.0}, "lowest_empty_state_shares": {"O": 0.4, "Si": 0.0, "Hf": 0.6, "Be": 0.0, "Y": 0.0}, "threshold_shift_V": -0.704, "largest_force_left_eV_per_angstrom": 0.108, "dopants": {"Be": {"effective_coordination_number": 3.18, "oxygen_bond_angstrom": 1.581, "share_of_its_oxygens_on_Si": 0.33, "share_of_its_oxygens_on_Hf": 0.67}, "Y": {"effective_coordination_number": 5.22, "oxygen_bond_angstrom": 2.234, "share_of_its_oxygens_on_Si": 0.59, "share_of_its_oxygens_on_Hf": 0.47}}, "Si_O_Si_bridges": 39, "oxygens_on_one_Si": 18, "O_O_bonds": 0}, "structure_from_the_learned_potentials": {"cell_angstrom": [10.5, 10.5, 28.0], "elements": "O O O O Si Si O Si Si Si Si O O Si O O O O Si O O O Si O O O Si Si O Si Si Si Si O O O O Si O O O Si O Si O O O O Si O O O O O O Si Si O Si O O O O O Si O O O O Si O O Hf O O O O O O O O O O O O O O Hf O Hf O Hf O O Hf O O O O O Hf Hf O Hf O O O O O Hf O Hf Hf Hf O Hf O Hf O Hf O O O O O O Hf Hf Hf O Hf O O O Hf Hf Hf O O O O Hf Hf O O Be O O Y O Y O O O Be Y Be O O O Be Y", "tags": "111001101011111101001001001001000101011101111011100000110100111010100101112111121122211222112212121121212222222112221212121211122212112121121112111111111111111111", "positions_angstrom": [[2.133, 4.281, 11.01], [2.52, 6.545, 12.379], [0.835, 4.717, 13.306], [1.158, 9.436, 7.102], [10.282, 9.322, 7.908], [7.014, 4.178, 14.46], [3.073, 9.485, 12.995], [3.871, 9.848, 6.416], [2.207, 4.919, 12.58], [7.702, 5.45, 6.368], [3.57, 0.296, 9.28], [4.811, 6.654, 11.209], [0.77, 6.406, 10.467], [1.162, 8.932, 17.176], [8.188, 0.624, 12.193], [8.502, 4.329, 13.876], [6.388, 6.367, 6.168], [2.021, 0.627, 9.704], [8.786, 3.986, 8.761], [4.925, 8.612, 6.246], [10.362, 4.346, 9.173], [4.45, 1.598, 8.738], [5.206, 7.167, 6.929], [0.302, 0.327, 11.686], [5.641, 7.363, 8.494], [8.546, 9.056, 5.328], [7.432, 7.876, 11.438], [4.771, 2.083, 7.224], [7.656, 3.997, 5.633], [1.216, 4.978, 9.78], [1.164, 9.407, 5.49], [3.706, 4.853, 7.824], [9.131, 0.048, 5.731], [4.853, 5.004, 9.129], [3.899, 6.18, 6.889], [8.079, 3.656, 10.13], [9.299, 10.493, 7.361], [9.607, 8.246, 13.395], [9.804, 2.06, 13.369], [8.984, 8.068, 11.876], [9.624, 7.906, 7.448], [1.005, 10.103, 10.454], [6.656, 7.542, 12.864], [9.707, 0.564, 12.853], [6.94, 9.323, 10.833], [0.422, 7.996, 5.082], [4.23, 10.171, 10.607], [7.163, 6.665, 10.374], [5.6, 6.407, 9.821], [3.931, 3.467, 6.993], [6.352, 2.299, 7.092], [4.395, 0.877, 6.181], [0.125, 0.099, 5.025], [2.744, 9.601, 5.231], [0.664, 7.842, 13.056], [4.03, 0.02, 12.24], [9.46, 7.758, 5.812], [1.794, 8.741, 10.846], [7.792, 2.586, 6.439], [8.871, 6.288, 5.592], [8.796, 7.426, 14.46], [1.369, 9.238, 15.627], [6.199, 3.845, 13.043], [8.246, 1.367, 5.449], [6.677, 0.218, 11.657], [8.867, 2.793, 7.65], [3.531, 4.353, 13.306], [2.251, 5.004, 8.523], [7.91, 5.144, 7.973], [1.377, 7.398, 11.608], [3.472, 9.816, 8.004], [10.352, 9.555, 9.473], [1.877, 2.398, 17.374], [4.985, 7.037, 16.857], [1.413, 9.438, 22.972], [6.513, 5.538, 15.224], [1.22, 2.228, 15.632], [8.068, 4.184, 17.369], [5.514, 5.928, 19.075], [6.655, 5.939, 22.975], [3.279, 9.518, 19.426], [8.218, 0.728, 17.276], [1.727, 7.687, 21.156], [9.47, 9.442, 22.923], [9.467, 5.947, 22.93], [5.643, 9.268, 18.608], [8.533, 9.428, 19.235], [5.508, 0.69, 22.544], [4.258, 4.197, 20.963], [8.1, 5.943, 21.453], [4.032, 9.242, 15.61], [4.206, 7.725, 18.778], [4.257, 0.69, 20.958], [6.983, 4.192, 21.16], [6.729, 5.838, 17.493], [6.982, 0.691, 21.159], [2.996, 5.915, 19.202], [4.213, 5.95, 22.921], [8.204, 5.838, 19.289], [2.893, 4.222, 17.264], [5.511, 4.191, 22.547], [4.421, 0.644, 18.844], [6.981, 7.692, 21.162], [4.333, 4.155, 18.847], [1.73, 0.69, 21.156], [9.51, 0.691, 20.969], [9.469, 2.441, 22.924], [6.656, 9.442, 22.975], [1.728, 4.194, 21.15], [2.845, 9.439, 21.439], [4.214, 9.442, 22.912], [9.551, 0.751, 18.845], [2.625, 8.227, 14.474], [0.265, 0.689, 22.55], [9.509, 4.194, 20.97], [5.507, 7.691, 22.548], [0.073, 7.692, 17.296], [0.266, 4.19, 22.551], [0.254, 4.503, 17.001], [0.263, 7.688, 22.554], [2.411, 7.99, 17.747], [1.412, 5.936, 22.974], [7.811, 7.59, 17.498], [1.412, 2.443, 22.967], [6.887, 2.826, 15.358], [3.093, 2.423, 19.299], [6.902, 2.446, 17.34], [2.848, 5.941, 21.442], [8.098, 9.441, 21.452], [4.215, 2.442, 22.912], [9.593, 4.18, 18.742], [6.656, 2.441, 22.971], [0.595, 10.17, 18.058], [2.289, 6.409, 15.6], [8.1, 2.441, 21.45], [9.329, 7.486, 18.869], [2.847, 2.443, 21.437], [5.596, 2.375, 18.912], [8.323, 2.435, 19.274], [9.51, 7.688, 20.969], [0.28, 2.401, 18.632], [1.598, 5.981, 17.557], [7.061, 9.499, 17.204], [4.257, 7.69, 20.96], [5.453, 4.164, 17.141], [7.285, 7.641, 14.4], [3.575, 1.551, 12.316], [4.491, 7.18, 14.162], [4.62, 3.201, 11.639], [6.598, 8.618, 15.433], [8.074, 2.968, 12.086], [5.648, 0.602, 16.88], [5.573, 10.327, 12.796], [0.22, 5.908, 19.105], [5.106, 8.075, 15.511], [10.381, 3.69, 14.846], [4.246, 0.106, 16.245], [6.265, 1.706, 11.144], [9.67, 9.812, 13.849], [3.227, 0.852, 17.187], [5.148, 7.1, 12.697], [4.151, 5.25, 15.372]]}, "structure_after_r2SCAN": {"cell_angstrom": [10.5, 10.5, 28.0], "elements": "O O O O Si Si O Si Si Si Si O O Si O O O O Si O O O Si O O O Si Si O Si Si Si Si O O O O Si O O O Si O Si O O O O Si O O O O O O Si Si O Si O O O O O Si O O O O Si O O Hf O O O O O O O O O O O O O O Hf O Hf O Hf O O Hf O O O O O Hf Hf O Hf O O O O O Hf O Hf Hf Hf O Hf O Hf O Hf O O O O O O Hf Hf Hf O Hf O O O Hf Hf Hf O O O O Hf Hf O O Be O O Y O Y O O O Be Y Be O O O Be Y", "tags": "111001101011111101001001001001000101011101111011100000110100111010100101112111121122211222112212121121212222222112221212121211122212112121121112111111111111111111", "positions_angstrom": [[2.1, 4.114, 10.901], [2.504, 6.369, 12.279], [0.783, 4.543, 13.147], [1.158, 9.436, 7.102], [10.282, 9.322, 7.908], [7.0, 3.896, 14.279], [3.201, 9.192, 12.86], [3.871, 9.848, 6.416], [2.172, 4.738, 12.458], [7.702, 5.45, 6.368], [3.614, 0.262, 9.281], [4.791, 6.572, 11.113], [0.727, 6.286, 10.407], [1.074, 8.504, 16.923], [8.288, 0.373, 11.906], [8.479, 4.086, 13.7], [6.388, 6.367, 6.168], [2.086, 0.583, 9.764], [8.786, 3.986, 8.761], [4.925, 8.612, 6.246], [10.365, 4.247, 9.123], [4.45, 1.598, 8.738], [5.206, 7.167, 6.929], [0.458, 0.085, 11.772], [5.641, 7.363, 8.494], [8.546, 9.056, 5.328], [7.462, 7.661, 11.321], [4.771, 2.083, 7.224], [7.656, 3.997, 5.633], [1.198, 4.879, 9.73], [1.164, 9.407, 5.49], [3.706, 4.853, 7.824], [9.131, 0.048, 5.731], [4.877, 4.945, 9.055], [3.899, 6.18, 6.889], [8.05, 3.641, 10.104], [9.299, 10.493, 7.361], [9.606, 8.028, 13.278], [9.724, 1.824, 13.25], [9.012, 7.864, 11.748], [9.624, 7.906, 7.448], [1.092, 9.989, 10.443], [6.694, 7.308, 12.74], [9.705, 0.324, 12.755], [6.951, 9.08, 10.679], [0.422, 7.996, 5.082], [4.319, 10.058, 10.537], [7.171, 6.449, 10.28], [5.602, 6.322, 9.752], [3.931, 3.467, 6.993], [6.352, 2.299, 7.092], [4.395, 0.877, 6.181], [0.125, 0.099, 5.025], [2.744, 9.601, 5.231], [0.685, 7.73, 12.919], [4.141, -0.206, 12.194], [9.46, 7.758, 5.812], [1.858, 8.579, 10.69], [7.792, 2.586, 6.439], [8.871, 6.288, 5.592], [8.833, 7.135, 14.31], [1.312, 8.884, 15.4], [6.167, 3.64, 12.866], [8.246, 1.367, 5.449], [6.738, -0.014, 11.486], [8.867, 2.793, 7.65], [3.487, 4.121, 13.14], [2.251, 5.004, 8.523], [7.91, 5.144, 7.973], [1.4, 7.272, 11.491], [3.472, 9.816, 8.004], [10.381, 9.573, 9.47], [1.786, 2.09, 17.078], [4.941, 6.669, 16.656], [1.286, 9.038, 22.69], [6.509, 5.235, 15.068], [1.16, 1.872, 15.333], [8.06, 3.804, 17.093], [5.43, 5.528, 18.85], [6.528, 5.54, 22.692], [3.165, 9.148, 19.138], [8.163, 0.351, 16.999], [1.6, 7.288, 20.873], [9.344, 9.043, 22.64], [9.34, 5.547, 22.647], [5.543, 8.903, 18.379], [8.388, 9.037, 18.949], [5.381, 0.29, 22.261], [4.131, 3.797, 20.68], [7.973, 5.544, 21.17], [3.997, 8.874, 15.478], [4.127, 7.355, 18.52], [4.13, 0.29, 20.674], [6.856, 3.792, 20.877], [6.689, 5.454, 17.291], [6.855, 0.292, 20.876], [2.901, 5.516, 18.936], [4.086, 5.55, 22.638], [8.125, 5.449, 19.017], [2.885, 3.867, 16.966], [5.385, 3.792, 22.264], [4.302, 0.276, 18.57], [6.855, 7.292, 20.879], [4.268, 3.763, 18.583], [1.604, 0.29, 20.872], [9.383, 0.292, 20.686], [9.342, 2.042, 22.641], [6.529, 9.042, 22.692], [1.601, 3.794, 20.867], [2.718, 9.04, 21.156], [4.088, 9.043, 22.629], [9.463, 0.347, 18.576], [2.623, 7.893, 14.282], [0.138, 0.29, 22.267], [9.382, 3.794, 20.687], [5.38, 7.291, 22.265], [0.006, 7.241, 16.992], [0.139, 3.791, 22.268], [0.287, 4.026, 16.811], [0.136, 7.289, 22.271], [2.328, 7.589, 17.506], [1.285, 5.537, 22.691], [7.752, 7.204, 17.245], [1.285, 2.044, 22.684], [6.855, 2.503, 15.105], [2.976, 2.051, 19.02], [6.834, 2.067, 17.088], [2.721, 5.542, 21.159], [7.971, 9.042, 21.168], [4.088, 2.042, 22.628], [9.527, 3.765, 18.496], [6.529, 2.041, 22.688], [0.459, 9.676, 17.856], [2.268, 6.053, 15.364], [7.973, 2.041, 21.167], [9.262, 7.096, 18.586], [2.72, 2.043, 21.154], [5.504, 1.991, 18.663], [8.216, 2.043, 18.994], [9.383, 7.289, 20.686], [0.186, 1.968, 18.355], [1.548, 5.591, 17.314], [7.0, 9.136, 17.021], [4.13, 7.29, 20.676], [5.436, 3.778, 16.911], [7.315, 7.339, 14.252], [3.675, 1.318, 12.347], [4.508, 6.868, 14.009], [4.611, 2.961, 11.522], [6.563, 8.281, 15.25], [8.057, 2.719, 11.938], [5.589, 0.25, 16.648], [5.704, 10.11, 12.695], [0.13, 5.515, 18.838], [5.083, 7.721, 15.337], [10.352, 3.422, 14.649], [4.198, -0.224, 16.003], [6.306, 1.478, 11.0], [9.544, 9.586, 13.76], [3.155, 0.55, 16.885], [5.179, 6.901, 12.583], [4.148, 4.911, 15.177]]}, "run_times": ["melt and quench of 2 cells with the learned potential PET-MAD, 64 runs (162 atoms): 2,547 to 5,842 s each on 4 vCPUs (AMD EPYC, Intel Xeon).", "r²SCAN relaxation, 128 runs (162 atoms): 96 to 943 s each on 16 vCPUs (AMD EPYC, Intel Xeon).", "HSE06 single point, 4 runs (162 atoms): 410 to 901 s each on 16 vCPUs (AMD EPYC, Intel Xeon)."]}